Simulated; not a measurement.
{"formula": "Sr2Co2O5", "space_group": "Ima2", "property": "relaxed structure and ground state", "method": {"name": "BLYP", "program": "dft", "in_general": "The crystal is relaxed with density functional theory in a plane-wave PAW code, using BLYP, a GGA functional, with spin. DFT starts from a learned potential's guess (PET-MAD or PET-OMat) where that lies near the starting structure, and from the starting structure too where the guess goes far. A few collinear magnetic orders are tried wherever a moment survives, and the relaxation keeps the starting symmetry unless such an order lowers it. All this is at 0 K, for perfectly ordered crystals, without zero-point energy, spin–orbit coupling, a Hubbard U or long-range dispersion forces.", "caveats": ["The ground state's runs didn't search the filling of the open d or f shell, so a state of lower energy, perhaps with a gap, may have been missed."]}, "values": {"volume_Å3_per_atom": 13.84, "density_g_per_cm3": 4.97, "formation_energy_eV_per_atom": -1.942, "band_gap_eV": 0.0, "magnetic_order": "ferrimagnetic", "net_spin_moment_μB_per_formula_unit": 1.01, "largest_atomic_spin_moment_μB": 2.41}, "structure": {"cell": {"a": 16.47, "b": 5.549, "c": 5.453}, "sites": [["Sr", "8c", 0.1109, 0.0104, 0], ["Co", "4a", 0, 0, 0.4973], ["Co", "4b", 0.25, 0.5647, 0.038], ["O", "4b", 0.25, 0.6158, 0.3922], ["O", "8c", 0.0041, 0.7488, 0.2488], ["O", "8c", 0.1451, 0.031, 0.4875]], "relaxed_in": "BLYP", "starting_structure": "a measured one from the Crystallography Open Database", "before_relaxation": {"space_group": "Ima2", "cell": {"a": 15.778, "b": 5.574, "c": 5.47}, "sites": [["Sr", "8c", 0.1116, 0.0102, 0], ["Co", "4a", 0, 0, 0.496], ["Co", "4b", 0.25, 0.563, 0.02], ["O", "4b", 0.25, 0.6284, 0.372], ["O", "8c", 0.0055, 0.7456, 0.249], ["O", "8c", 0.1425, 0.0376, 0.504]]}}, "measured": ["Measured at an unlisted temperature: a = 15.778 Å, b = 5.574 Å and c = 5.470 Å (Solid State Sciences 10, 1924, 2008; COD 1528661). The relaxed volume is 3.6% larger. In the measured cell, the relaxed fractional coordinates put every atom within 0.13 Å of its measured place."], "notes_on_the_results": {"notes": ["Relaxed Sr₂Co₂O₅: space group Ima2, 18 atoms in the primitive cell, 13.84 Å³ per atom, 4.97 g/cm³", "Neighbours: Sr has 9 O at 2.47 to 3.06 Å. Co1 has 6 O (4 at 1.95 and 2 at 2.40 Å) [CoO₆ octahedron, uneven bonds]. Co2 has 4 O (2 at 1.83, 1 at 1.94 and 1 at 1.95 Å) [CoO₄, with angles of 101, 102, 106 and 142°]. O1 has 2 Co at 1.94 and 1.95 Å (123° apart) and 2 Sr at 2.47 Å. O2 has 2 Co at 1.95 Å (176° apart) and 4 Sr (2 at 2.65 and 2 at 2.68 Å). O3 has 2 Co at 1.83 and 2.40 Å and 4 Sr at 2.61 to 3.06 Å. The shortest Sr–Co distance is 3.27 Å, Co–Co 3.42 Å and Sr–Sr 3.65 Å.", "Formation energy: −1.942 eV per atom, from fcc Sr (space group Fm-3m), ferromagnetic hcp Co (space group P6_3/mmc) and O₂ molecules.", "Magnetism: ferrimagnetic, with a net moment of 1.01 μB per formula unit (μ₀M = 0.094 T). Spins are parallel out to 3.89 Å, and opposed in all of the Co1–Co2 pairs at 4.14 Å and in none of the Co2–Co2 pairs at 4.43 Å. The pairs that O bridges at over 140° are Co–O–Co at 3.89 Å (176°), all parallel; and Co–O–Co at 4.14 Å (157°), all opposed. The moments within atomic spheres, whose radii are about 0.4 of each atom's shortest bond and so grow with it, are Co1 −2.08, Co2 2.41, O1 0.33, O2 −0.16, O3 0.21 μB.", "This is the lowest state found from 11 collinear starts. On the structure relaxed from parallel spins, rougher runs with fewer k-points give the states these energies in meV per Co, by the share of pairs that are opposed: this order (none of Co2–Co2 at 3.43 Å, none of Co1–Co1 at 3.90 Å and all of Co1–Co2 at 4.13 Å), −100; all of Co2–Co2 at 3.43 Å, none of Co1–Co1 at 3.90 Å and half of Co1–Co2 at 4.13 Å, −79; none of Co2–Co2 at 3.43 Å, none of Co1–Co1 at 3.90 Å and half of Co1–Co2 at 4.13 Å, −54; all of Co2–Co2 at 3.43 Å, all of Co1–Co1 at 3.90 Å and all of Co1–Co2 at 4.13 Å, −9.9; parallel, 0. With each relaxed and with the full k-points, this state lies 103 meV per Co below parallel spins. The list leaves out further states, from −47 up.", "Band gap (BLYP): none, so it is a metal. The density of states at the Fermi level, averaged over about 0.1 eV, is 0.46 per eV per atom. Its spin polarisation is 76%, in favour of the majority spin."]}, "run_times": {"this_calculation": ["BLYP single point, 8 runs: from 18 s (18 atoms, 72 k-points, light settings) to 1.8 min (36 atoms, 36 k-points, spin-polarised, light settings) on 4 vCPUs, summing to 5.8 min.", "BLYP single point, 7 runs (spin-polarised): from 20 s (18 atoms, 72 k-points, light settings) to 71 s (18 atoms, 392 k-points) on 16 vCPUs, summing to 4.9 min.", "BLYP relaxation, 3 runs (18 atoms, 147 k-points, spin-polarised): from 26 s (5 steps) to 1.8 min (6 steps) on 16 vCPUs, summing to 2.9 min.", "BLYP single point with band energies (18 atoms, 392 k-points, bands at 143 k-points, spin-polarised): 81 s on 16 vCPUs (Intel Xeon).", "Together these used 2.8 vCPU-hours."]}}